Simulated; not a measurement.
{"formula": "MgZnPo2", "space_group": "I-42d", "property": "relaxed structure and formation energy", "method": {"name": "r²SCAN+rVV10", "program": "our DFT code", "known_error": "On compounds with a large volume per atom in our tests, it missed measured formation enthalpies by 0.06 eV per atom and volumes by 1.7% on average."}, "notes": ["A learned potential took the relaxation's first steps, and DFT finished it. No distortion of lower symmetry was looked for, except any that an order of spins or orbitals brings, so the crystal may be unstable against one.", "The values with spin–orbit coupling rest on a further run, with no atom moved. All the others leave it out. In our tests on six compounds, our DFT code and VASP differed by 0.01 eV per atom on average in the coupling's effect on the formation energy.", "The hull is built from a list of measured and predicted phases of these elements, in the same method. Most of those were relaxed by a learned potential and then loosely by DFT, which in a few left the potential's cell as it was.", "Without spin–orbit coupling, which lowers free atoms of Tl, Pb, Bi and Po, the cohesive energy is too high.", "The density takes Po's mass number as 209.", "Our list of phases has no other structure of this formula, so none was compared.", "Nearly all the compounds of Po from which the hull is built are copies of like elements' compounds, so a missing competing phase is likelier than usual.", "Polonium has no stable isotope, so this crystal is radioactive.", "Its two gaps alone don't show whether spin–orbit coupling has inverted the bands.", "Without spin–orbit coupling, the gap in r²SCAN+rVV10 of a compound of Pb, Bi or Po can be far wider than the real one, as it is in PbTe and Bi₂Te₃.", "With spin–orbit coupling a gap in r²SCAN+rVV10 is usually too narrow, unless the bands are inverted, so it needn't be nearer the real one than the gap without."], "values": {"formation_energy_eV_per_atom": -0.488, "energy_above_hull_meV_per_atom": 15, "cohesive_energy_eV_per_atom": 2.58, "band_gap_eV": 0.96, "gap_is_direct": true, "least_direct_gap_eV": 0.96, "density_g_per_cm3": 6.25, "volume_Å3_per_atom": 33.7, "magnetic_order": "none", "formation_energy_with_spin_orbit_eV_per_atom": -0.384, "band_gap_with_spin_orbit_eV": 0.22, "least_direct_gap_with_spin_orbit_eV": 0.22, "dimensions_of_bonding": 3, "is_polar": false, "nearest_neighbours_Å": {"Zn–Po": 2.73, "Mg–Po": 2.87}, "neighbours": {"Mg": "4 Po at 2.87 Å [tetrahedron]", "Zn": "4 Po at 2.73 Å [tetrahedron]", "Po": "2 Zn at 2.73 Å and 2 Mg at 2.87 Å"}, "lowest_mixture_of_other_formulas": [{"formula": "MgPo", "space_group": "P6_3mc", "share_of_atoms": 0.5, "formation_energy_eV_per_atom": -0.733, "structure_is_by_analogy": true}, {"formula": "ZnPo", "space_group": "F-43m", "share_of_atoms": 0.5, "formation_energy_eV_per_atom": -0.272}], "energy_above_that_mixture_meV_per_atom": 15}, "structure": {"cell": {"a": 6.484, "c": 12.825}, "sites": [["Mg", "4a", 0, 0, 0], ["Zn", "4b", 0, 0, 0.5], ["Po", "8d", 0.2681, 0.25, 0.125]], "relaxed_in": "r²SCAN+rVV10", "before_relaxation": {"source": "a guess, made by putting other elements into another crystal's structure, with its cell estimated from like compounds, by learned potentials and a fit to DFT's volumes", "space_group": "I-42d", "cell": {"a": 6.531, "c": 12.91}, "sites": [["Mg", "4a", 0, 0, 0], ["Zn", "4b", 0, 0, 0.5], ["Po", "8d", 0.2701, 0.25, 0.125]]}}, "notes_on_the_results": {"notes": ["The formation energy is relative to hcp Mg, hcp Zn and simple cubic Po.", "The relaxed crystal is itself among the listed phases, one built by analogy with a form of MgZnTe₂.", "No moments survive from a start with parallel spins.", "The band gap is direct, at Γ."]}, "run_times": {"relaxation_and_ground_state": ["The learned potential PET-MAD, first guess at the structure, which DFT may not use (8 atoms): 13 s on 4 vCPUs (AMD EPYC).", "Our DFT code, r²SCAN+rVV10 single point, 4 runs (8 atoms): from 64 s (75 k-points) to 92 s (32 k-points, spin-polarised) on 4 vCPUs (Intel Xeon), summing to 4.8 min.", "Our DFT code, r²SCAN+rVV10 relaxation (8 atoms, 75 k-points, 6 steps): 3.4 min on 4 vCPUs (Intel Xeon).", "Our DFT code, r²SCAN+rVV10 single point with band energies (8 atoms, 5×5×5 k-mesh, bands at 61 k-points): 30 s on 16 vCPUs (Intel Xeon).", "Our DFT code, r²SCAN+rVV10 single point with band energies (8 atoms, 5×5×5 k-mesh, bands at 3 k-points): 54 s on 4 vCPUs (Intel Xeon).", "Our DFT code, r²SCAN+rVV10+SOC single point with band energies, 2 runs (8 atoms, 75 k-points): 38 s (bands at 7 k-points) and 2.5 min (with a search for the band edges over many further k-points) on 16 vCPUs (Intel Xeon).", "Together these used 96 vCPU-minutes."]}}